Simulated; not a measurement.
{"material": "amorphous Sn₀.₆Al₀.₄O₁.₈ on 4H-SiC", "family": "amorphous insulators on GaN and silicon carbide", "design": {"channel": "4H-SiC", "host": "Sn", "guest": "Al", "share": 0.4, "nitrogen": 0}, "what": "one periodic stack of amorphous Sn₀.₆Al₀.₄O₁.₈ and 4H-SiC(0001), with two interfaces", "formula": "Al16Sn24C120H24O84Si120", "method": "Quenched from the melt with the learned potential PET-MAD, and partly relaxed in r²SCAN with the channel's inner planes held. The barriers use this stack's line-up, HSE06 edges for the channel, and dielectric-dependent PBE0 edges for the vibrating glass. The channel is two mirrored halves, whose backs are capped with hydrogen and face each other across a gap.", "check_against_measurements": {"summary": "Barriers for holes were compared with 18 photoemission values from three groups, mostly of simple oxides on GaN. A change of insulator within one group's values was 0.63 eV off, against 1.03 eV for predicting no change, but among the metal oxides alone it was hardly better than predicting no change. Barriers for electrons failed the same check (1.6 eV off, no better than no change), and oxynitrides, the interface's own dipole and the other properties are unchecked.", "properties": {"barrier for holes": {"bar": "missed, with an error in a change of 0.63 eV, where 0.5 was allowed and predicting no change gives 1.03", "least_change_taken_as_resolved": "0.65 eV"}}, "failed": {"barrier for electrons": "an error in a change of 1.63 eV, against a bar of 0.50 and 1.60 for predicting no change"}}, "known_limit": "Against 12 measured cases on GaN and SiC, ten of this method's conduction edges were within about 0.8 eV, as often high as low. MgO's was about 3 eV too low, and that of an oxide of Al and Ti 1.5 eV too high. So a change in the barrier for electrons between insulators was no better than predicting none.", "caveats": ["By our own rule, a cell is partly crystallised if its cations' strongest Bragg peak is over half a perfect crystal's. Glassy ones have 0.15 to 0.4 of it, and some lie between.", "The hybrid's gaps of these glasses can miss those of real films by about 2 eV either way. Silica's is 9.9 eV against a measured 8.9 (Afanas'ev and Stesmans, 2000), and MgO's barriers on GaN are 2.3 eV for holes and 0.1 for electrons, against a measured 1.2 and 2.8 (Supardan and colleagues, 2019)."], "quench_ps": 13.8, "partly_crystallised": false, "strongest_bragg_peak_of_the_cations": 0.204, "barriers_ev": {"electrons": -1.946, "holes": 2.77}, "r2scan_gap_at_one_k_point_ev": 0.653, "largest_force_left_ev_angstrom": 0.076, "structure_from_learned_potential": {"lattice_angstrom": [[9.228, 5.328, 0.0], [-9.228, 5.328, 0.0], [0.0, 0.0, 45.355]], "sites_fractional": [["Si", 0.001, 0.5046, 0.6044], ["Si", 0.1696, 0.8414, 0.6041], ["Si", 0.9998, 0.004, 0.6049], ["Si", 0.1632, 0.3312, 0.6073], ["Si", 0.3359, 0.674, 0.6067], ["Si", 0.3338, 0.1723, 0.6041], ["Si", 0.499, 0.5049, 0.604], ["Si", 0.6681, 0.8406, 0.604], ["Si", 0.5, 0.0068, 0.6055], ["Si", 0.6669, 0.3404, 0.6051], ["Si", 0.8373, 0.6729, 0.6035], ["Si", 0.8329, 0.1722, 0.6051], ["C", 0.1685, 0.672, 0.5916], ["C", 0.3345, 0.0056, 0.5901], ["C", 0.1668, 0.1708, 0.5906], ["C", 0.3293, 0.5028, 0.5924], ["C", 0.4993, 0.838, 0.5911], ["C", 0.5001, 0.3382, 0.5902], ["C", 0.6681, 0.672, 0.5903], ["C", 0.8343, 0.0058, 0.5905], ["C", 0.6663, 0.172, 0.5911], ["C", 0.8354, 0.504, 0.5902], ["C", 0.0026, 0.8389, 0.5903], ["C", 0.0016, 0.3378, 0.5913], ["Si", 0.1672, 0.6675, 0.5493], ["Si", 0.3336, 0.001, 0.5488], ["Si", 0.1667, 0.1678, 0.5492], ["Si", 0.3319, 0.5002, 0.5498], ["Si", 0.4995, 0.8339, 0.5493], ["Si", 0.5, 0.334, 0.5489], ["Si", 0.6669, 0.6676, 0.5489], ["Si", 0.8335, 0.0011, 0.5491], ["Si", 0.6664, 0.1675, 0.5494], ["Si", 0.8335, 0.5002, 0.5488], ["Si", 0.0006, 0.8345, 0.5489], ["Si", 0.0005, 0.3339, 0.5494], ["C", 0.1667, 0.5, 0.5349], ["C", 0.3333, 0.8333, 0.5349], ["C", 0.1667, 1.0, 0.5349], ["C", 0.3333, 0.3333, 0.5349], ["C", 0.5, 0.6667, 0.5349], ["C", 0.5, 0.1667, 0.5349], ["C", 0.6667, 0.5, 0.5349], ["C", 0.8333, 0.8333, 0.5349], ["C", 0.6667, 1.0, 0.5349], ["C", 0.8333, 0.3333, 0.5349], ["C", 0.0, 0.6667, 0.5349], ["C", 0.0, 0.1667, 0.5349], ["Si", 0.1667, 0.5, 0.4932], ["Si", 0.3333, 0.8333, 0.4932], ["Si", 0.1667, 1.0, 0.4932], ["Si", 0.3333, 0.3333, 0.4932], ["Si", 0.5, 0.6667, 0.4932], ["Si", 0.5, 0.1667, 0.4932], ["Si", 0.6667, 0.5, 0.4932], ["Si", 0.8333, 0.8333, 0.4932], ["Si", 0.6667, 1.0, 0.4932], ["Si", 0.8333, 0.3333, 0.4932], ["Si", 0.0, 0.6667, 0.4932], ["Si", 0.0, 0.1667, 0.4932], ["C", 0.1667, 0.6667, 0.4793], ["C", 0.3333, 0.0, 0.4793], ["C", 0.1667, 0.1667, 0.4793], ["C", 0.3333, 0.5, 0.4793], ["C", 0.5, 0.8333, 0.4793], ["C", 0.5, 0.3333, 0.4793], ["C", 0.6667, 0.6667, 0.4793], ["C", 0.8333, 0.0, 0.4793], ["C", 0.6667, 0.1667, 0.4793], ["C", 0.8333, 0.5, 0.4793], ["C", 0.0, 0.8333, 0.4793], ["C", 0.0, 0.3333, 0.4793], ["Si", 0.1667, 0.6667, 0.4377], ["Si", 0.3333, 0.0, 0.4377], ["Si", 0.1667, 0.1667, 0.4377], ["Si", 0.3333, 0.5, 0.4377], ["Si", 0.5, 0.8333, 0.4377], ["Si", 0.5, 0.3333, 0.4377], ["Si", 0.6667, 0.6667, 0.4377], ["Si", 0.8333, 0.0, 0.4377], ["Si", 0.6667, 0.1667, 0.4377], ["Si", 0.8333, 0.5, 0.4377], ["Si", 0.0, 0.8333, 0.4377], ["Si", 0.0, 0.3333, 0.4377], ["C", 1.0, 0.5, 0.4239], ["C", 0.1667, 0.8333, 0.4239], ["C", 0.0, 0.0, 0.4239], ["C", 0.1667, 0.3333, 0.4239], ["C", 0.3333, 0.6667, 0.4239], ["C", 0.3333, 0.1667, 0.4239], ["C", 0.5, 0.5, 0.4239], ["C", 0.6667, 0.8333, 0.4239], ["C", 0.5, 1.0, 0.4239], ["C", 0.6667, 0.3333, 0.4239], ["C", 0.8333, 0.6667, 0.4239], ["C", 0.8333, 0.1667, 0.4239], ["Si", 1.0, 0.5, 0.3822], ["Si", 0.1667, 0.8333, 0.3822], ["Si", 0.0, 0.0, 0.3822], ["Si", 0.1667, 0.3333, 0.3822], ["Si", 0.3333, 0.6667, 0.3822], ["Si", 0.3333, 0.1667, 0.3822], ["Si", 0.5, 0.5, 0.3822], ["Si", 0.6667, 0.8333, 0.3822], ["Si", 0.5, 1.0, 0.3822], ["Si", 0.6667, 0.3333, 0.3822], ["Si", 0.8333, 0.6667, 0.3822], ["Si", 0.8333, 0.1667, 0.3822], ["C", 0.1667, 0.6667, 0.3683], ["C", 0.3333, 0.0, 0.3683], ["C", 0.1667, 0.1667, 0.3683], ["C", 0.3333, 0.5, 0.3683], ["C", 0.5, 0.8333, 0.3683], ["C", 0.5, 0.3333, 0.3683], ["C", 0.6667, 0.6667, 0.3683], ["C", 0.8333, 0.0, 0.3683], ["C", 0.6667, 0.1667, 0.3683], ["C", 0.8333, 0.5, 0.3683], ["C", 0.0, 0.8333, 0.3683], ["C", 0.0, 0.3333, 0.3683], ["H", 0.1667, 0.6667, 0.3447], ["H", 0.3333, 0.0, 0.3447], ["H", 0.1667, 0.1667, 0.3447], ["H", 0.3333, 0.5, 0.3447], ["H", 0.5, 0.8333, 0.3447], ["H", 0.5, 0.3333, 0.3447], ["H", 0.6667, 0.6667, 0.3447], ["H", 0.8333, 0.0, 0.3447], ["H", 0.6667, 0.1667, 0.3447], ["H", 0.8333, 0.5, 0.3447], ["H", 0.0, 0.8333, 0.3447], ["H", 0.0, 0.3333, 0.3447], ["Si", 0.9977, 0.5024, 0.9981], ["Si", 0.1665, 0.8356, 0.9994], ["Si", 0.9938, 0.9995, 0.0001], ["Si", 0.1651, 0.3329, 0.9996], ["Si", 0.3346, 0.6665, 0.9999], ["Si", 0.3271, 0.1646, 0.9993], ["Si", 0.4948, 0.4973, 0.9994], ["Si", 0.6646, 0.8379, 0.0009], ["Si", 0.4994, 0.0054, 0.0008], ["Si", 0.6655, 0.3371, 0.9982], ["Si", 0.8295, 0.669, 0.9983], ["Si", 0.8279, 0.1671, 0.9991], ["C", 0.1658, 0.6675, 0.0128], ["C", 0.3314, 0.0009, 0.014], ["C", 0.162, 0.1649, 0.0144], ["C", 0.3309, 0.499, 0.0145], ["C", 0.4985, 0.8369, 0.0142], ["C", 0.497, 0.3319, 0.0129], ["C", 0.6639, 0.6679, 0.013], ["C", 0.831, 0.002, 0.0145], ["C", 0.6647, 0.1712, 0.0141], ["C", 0.8317, 0.5036, 0.0127], ["C", 0.9969, 0.8329, 0.0129], ["C", 0.9975, 0.3351, 0.0125], ["Si", 0.1663, 0.6664, 0.0548], ["Si", 0.3331, 0.0003, 0.0554], ["Si", 0.1659, 0.1664, 0.0554], ["Si", 0.3327, 0.4995, 0.0554], ["Si", 0.4997, 0.834, 0.0555], ["Si", 0.4995, 0.3328, 0.0548], ["Si", 0.6664, 0.6667, 0.055], ["Si", 0.8333, 0.0007, 0.0556], ["Si", 0.6665, 0.1679, 0.0553], ["Si", 0.8331, 0.5007, 0.0547], ["Si", 0.9992, 0.8329, 0.0549], ["Si", 0.9996, 0.3338, 0.0546], ["C", 0.1667, 0.5, 0.0693], ["C", 0.3333, 0.8333, 0.0693], ["C", 0.1667, 1.0, 0.0693], ["C", 0.3333, 0.3333, 0.0693], ["C", 0.5, 0.6667, 0.0693], ["C", 0.5, 0.1667, 0.0693], ["C", 0.6667, 0.5, 0.0693], ["C", 0.8333, 0.8333, 0.0693], ["C", 0.6667, 1.0, 0.0693], ["C", 0.8333, 0.3333, 0.0693], ["C", 0.0, 0.6667, 0.0693], ["C", 0.0, 0.1667, 0.0693], ["Si", 0.1667, 0.5, 0.111], ["Si", 0.3333, 0.8333, 0.111], ["Si", 0.1667, 1.0, 0.111], ["Si", 0.3333, 0.3333, 0.111], ["Si", 0.5, 0.6667, 0.111], ["Si", 0.5, 0.1667, 0.111], ["Si", 0.6667, 0.5, 0.111], ["Si", 0.8333, 0.8333, 0.111], ["Si", 0.6667, 1.0, 0.111], ["Si", 0.8333, 0.3333, 0.111], ["Si", 0.0, 0.6667, 0.111], ["Si", 0.0, 0.1667, 0.111], ["C", 0.1667, 0.6667, 0.1249], ["C", 0.3333, 0.0, 0.1249], ["C", 0.1667, 0.1667, 0.1249], ["C", 0.3333, 0.5, 0.1249], ["C", 0.5, 0.8333, 0.1249], ["C", 0.5, 0.3333, 0.1249], ["C", 0.6667, 0.6667, 0.1249], ["C", 0.8333, 0.0, 0.1249], ["C", 0.6667, 0.1667, 0.1249], ["C", 0.8333, 0.5, 0.1249], ["C", 0.0, 0.8333, 0.1249], ["C", 0.0, 0.3333, 0.1249], ["Si", 0.1667, 0.6667, 0.1666], ["Si", 0.3333, 0.0, 0.1666], ["Si", 0.1667, 0.1667, 0.1666], ["Si", 0.3333, 0.5, 0.1666], ["Si", 0.5, 0.8333, 0.1666], ["Si", 0.5, 0.3333, 0.1666], ["Si", 0.6667, 0.6667, 0.1666], ["Si", 0.8333, 0.0, 0.1666], ["Si", 0.6667, 0.1667, 0.1666], ["Si", 0.8333, 0.5, 0.1666], ["Si", 0.0, 0.8333, 0.1666], ["Si", 0.0, 0.3333, 0.1666], ["C", 1.0, 0.5, 0.1803], ["C", 0.1667, 0.8333, 0.1803], ["C", 0.0, 0.0, 0.1803], ["C", 0.1667, 0.3333, 0.1803], ["C", 0.3333, 0.6667, 0.1803], ["C", 0.3333, 0.1667, 0.1803], ["C", 0.5, 0.5, 0.1803], ["C", 0.6667, 0.8333, 0.1803], ["C", 0.5, 1.0, 0.1803], ["C", 0.6667, 0.3333, 0.1803], ["C", 0.8333, 0.6667, 0.1803], ["C", 0.8333, 0.1667, 0.1803], ["Si", 1.0, 0.5, 0.2221], ["Si", 0.1667, 0.8333, 0.2221], ["Si", 0.0, 0.0, 0.2221], ["Si", 0.1667, 0.3333, 0.2221], ["Si", 0.3333, 0.6667, 0.2221], ["Si", 0.3333, 0.1667, 0.2221], ["Si", 0.5, 0.5, 0.2221], ["Si", 0.6667, 0.8333, 0.2221], ["Si", 0.5, 1.0, 0.2221], ["Si", 0.6667, 0.3333, 0.2221], ["Si", 0.8333, 0.6667, 0.2221], ["Si", 0.8333, 0.1667, 0.2221], ["C", 0.1667, 0.6667, 0.236], ["C", 0.3333, 0.0, 0.236], ["C", 0.1667, 0.1667, 0.236], ["C", 0.3333, 0.5, 0.236], ["C", 0.5, 0.8333, 0.236], ["C", 0.5, 0.3333, 0.236], ["C", 0.6667, 0.6667, 0.236], ["C", 0.8333, 0.0, 0.236], ["C", 0.6667, 0.1667, 0.236], ["C", 0.8333, 0.5, 0.236], ["C", 0.0, 0.8333, 0.236], ["C", 0.0, 0.3333, 0.236], ["H", 0.1667, 0.6667, 0.2596], ["H", 0.3333, 0.0, 0.2596], ["H", 0.1667, 0.1667, 0.2596], ["H", 0.3333, 0.5, 0.2596], ["H", 0.5, 0.8333, 0.2596], ["H", 0.5, 0.3333, 0.2596], ["H", 0.6667, 0.6667, 0.2596], ["H", 0.8333, 0.0, 0.2596], ["H", 0.6667, 0.1667, 0.2596], ["H", 0.8333, 0.5, 0.2596], ["H", 0.0, 0.8333, 0.2596], ["H", 0.0, 0.3333, 0.2596], ["Sn", 0.8291, 0.1679, 0.8819], ["O", 0.4869, 0.1125, 0.7038], ["O", 0.2783, 0.5133, 0.912], ["O", 0.6227, 0.0238, 0.8461], ["O", 0.1131, 0.5078, 0.6927], ["Sn", 0.5502, 0.5506, 0.8619], ["O", 0.2124, 0.2062, 0.8488], ["Sn", 0.9281, 0.8626, 0.8614], ["O", 0.4207, 0.6342, 0.7019], ["O", 0.1445, 0.7536, 0.7961], ["Sn", 0.2915, 0.071, 0.8522], ["Al", 0.9456, 0.6235, 0.7946], ["O", 0.1633, 0.4905, 0.8083], ["O", 0.2424, 0.7258, 0.9162], ["O", 0.328, 0.1712, 0.6403], ["O", 0.6652, 0.8534, 0.9649], ["Al", 0.0989, 0.1406, 0.6657], ["O", 0.1432, 0.3061, 0.6438], ["O", 0.901, 0.8163, 0.9043], ["O", 0.0555, 0.2156, 0.8005], ["O", 0.3311, 0.7306, 0.7468], ["O", 0.4881, 0.4937, 0.9639], ["O", 0.6139, 0.9353, 0.7067], ["O", 0.6991, 0.2028, 0.9125], ["O", 0.7827, 0.0147, 0.9143], ["O", 0.5837, 0.4196, 0.6978], ["O", 0.5025, 0.5138, 0.6396], ["Sn", 0.8257, 0.0452, 0.7231], ["Sn", 0.2667, 0.372, 0.8173], ["Al", 0.4096, 0.5685, 0.9423], ["O", 0.5917, 0.5855, 0.7515], ["O", 0.1338, 0.1531, 0.9113], ["O", 0.5032, 0.0161, 0.9641], ["Al", 0.8567, 0.5161, 0.8658], ["O", 0.7719, 0.6376, 0.8576], ["O", 0.2325, 0.6566, 0.8648], ["Al", 0.1829, 0.655, 0.827], ["O", 0.1226, 0.0829, 0.7507], ["O", 0.6503, 0.6741, 0.6871], ["Sn", 0.4188, 0.7418, 0.8931], ["O", 0.804, 0.1547, 0.9644], ["Al", 0.6321, 0.2927, 0.7101], ["O", 0.6154, 0.3055, 0.7489], ["Sn", 0.1502, 0.6886, 0.6697], ["O", 0.5064, 0.9293, 0.9146], ["Al", 0.6507, 0.1954, 0.8335], ["O", 0.3522, 0.664, 0.9648], ["O", 0.5056, 0.1957, 0.8569], ["Sn", 0.7585, 0.7577, 0.7712], ["Sn", 0.5458, 0.2574, 0.9002], ["O", 0.6729, 0.3524, 0.9621], ["Sn", 0.7806, 0.8367, 0.9328], ["O", 0.5067, 0.9955, 0.7615], ["Sn", 0.2467, 0.5418, 0.7263], ["O", 0.8782, 0.8955, 0.7145], ["O", 0.123, 0.3645, 0.7504], ["Sn", 0.1342, 0.9562, 0.7838], ["O", 0.795, 0.3319, 0.6948], ["O", 0.9676, 0.9132, 0.8149], ["O", 0.3439, 0.3224, 0.7799], ["O", 0.9643, 0.5523, 0.8993], ["Al", 0.6648, 0.0535, 0.9384], ["O", 0.3541, 0.0772, 0.9056], ["O", 0.0116, 0.5106, 0.6417], ["O", 0.1719, 0.3197, 0.964], ["Sn", 0.5406, 0.7789, 0.6723], ["Al", 0.1283, 0.5504, 0.8971], ["O", 0.9214, 0.4806, 0.7727], ["Al", 0.652, 0.177, 0.7694], ["O", 0.6789, 0.8304, 0.8089], ["O", 0.8473, 0.6754, 0.6392], ["O", 0.6059, 0.2566, 0.8012], ["O", 0.9889, 0.0023, 0.9635], ["O", 0.1251, 0.8887, 0.8642], ["Sn", 0.2219, 0.3237, 0.8871], ["O", 0.3025, 0.1487, 0.9637], ["O", 0.3398, 0.6891, 0.6438], ["Sn", 0.9793, 0.3423, 0.7818], ["O", 0.5483, 0.7458, 0.8603], ["Al", 0.2277, 0.2714, 0.7488], ["O", 0.978, 0.5887, 0.8339], ["O", 0.6735, 0.8577, 0.6397], ["O", 0.3059, 0.0484, 0.8092], ["O", 0.9859, 0.1811, 0.6923], ["Sn", 0.8624, 0.0354, 0.8101], ["Al", 0.4487, 0.9392, 0.7228], ["Sn", 0.326, 0.9206, 0.9344], ["O", 0.8854, 0.0363, 0.8559], ["O", 0.3794, 0.7923, 0.8123], ["O", 0.184, 0.8499, 0.6408], ["O", 0.7067, 0.4618, 0.9016], ["Al", 0.3273, 0.8395, 0.7762], ["O", 0.81, 0.1968, 0.748], ["Al", 0.1511, 0.1565, 0.9487], ["O", 0.9602, 0.7837, 0.7626], ["Sn", 0.3535, 0.0377, 0.6676], ["O", 0.0243, 0.7251, 0.6962], ["O", 0.7876, 0.32, 0.858], ["Sn", 0.0669, 0.8986, 0.7194], ["Sn", 0.6757, 0.5332, 0.661], ["O", 0.0364, 0.3444, 0.886], ["O", 0.9909, 0.5084, 0.962], ["O", 0.4989, 0.4656, 0.8208], ["Sn", 0.8369, 0.5086, 0.9372], ["O", 0.4929, 0.0118, 0.6413], ["O", 0.3267, 0.4817, 0.8563], ["Sn", 0.5714, 0.4115, 0.7824], ["O", 0.6685, 0.3591, 0.6407], ["O", 0.1869, 0.061, 0.6887], ["Al", 0.5476, 0.8496, 0.8292], ["O", 0.8234, 0.9684, 0.7658], ["O", 0.823, 0.6728, 0.9607], ["Al", 0.5216, 0.5392, 0.7133], ["O", 0.557, 0.6845, 0.9168], ["O", 0.4431, 0.3783, 0.8913], ["O", 0.2411, 0.9206, 0.7488], ["O", 0.7874, 0.1808, 0.804], ["O", 0.8325, 0.1828, 0.6407], ["O", 0.7612, 0.5945, 0.7949], ["O", 0.0023, 0.0062, 0.6402], ["Sn", 0.9432, 0.3289, 0.671], ["O", 0.3305, 0.8517, 0.6906], ["O", 0.1692, 0.8435, 0.9636], ["O", 0.3371, 0.3979, 0.7224]]}, "structure_after_r2scan": {"lattice_angstrom": [[9.228, 5.328, 0.0], [-9.228, 5.328, 0.0], [0.0, 0.0, 45.355]], "sites_fractional": [["Si", 0.0021, 0.4999, 0.6042], ["Si", 0.1705, 0.8359, 0.6043], ["Si", 0.0001, 0.9985, 0.6046], ["Si", 0.1633, 0.3268, 0.6064], ["Si", 0.3373, 0.669, 0.606], ["Si", 0.3317, 0.1677, 0.6044], ["Si", 0.5026, 0.5035, 0.6046], ["Si", 0.6697, 0.8364, 0.6036], ["Si", 0.5014, 0.0034, 0.6045], ["Si", 0.668, 0.3342, 0.6043], ["Si", 0.8386, 0.6686, 0.6034], ["Si", 0.833, 0.1667, 0.6043], ["C", 0.1696, 0.6678, 0.5916], ["C", 0.3343, 0.0025, 0.5905], ["C", 0.1667, 0.1667, 0.5904], ["C", 0.3319, 0.4989, 0.5927], ["C", 0.5005, 0.8344, 0.591], ["C", 0.4998, 0.3346, 0.5911], ["C", 0.6694, 0.6685, 0.5903], ["C", 0.8352, 0.0014, 0.5903], ["C", 0.6673, 0.1678, 0.5904], ["C", 0.836, 0.4998, 0.5902], ["C", 0.0038, 0.8344, 0.5904], ["C", 0.0019, 0.3337, 0.591], ["Si", 0.1673, 0.6668, 0.5491], ["Si", 0.3333, 0.0006, 0.5488], ["Si", 0.1667, 0.167, 0.5489], ["Si", 0.3326, 0.4994, 0.5496], ["Si", 0.4997, 0.8333, 0.5491], ["Si", 0.4997, 0.3334, 0.5491], ["Si", 0.6672, 0.6669, 0.5488], ["Si", 0.8337, 0.0002, 0.5488], ["Si", 0.6667, 0.1668, 0.5489], ["Si", 0.8338, 0.4995, 0.5487], ["Si", 0.0008, 0.8336, 0.5488], ["Si", 0.0005, 0.3332, 0.5491], ["C", 0.1667, 0.5, 0.5349], ["C", 0.3333, 0.8333, 0.5349], ["C", 0.1667, 1.0, 0.5349], ["C", 0.3333, 0.3333, 0.5349], ["C", 0.5, 0.6667, 0.5349], ["C", 0.5, 0.1667, 0.5349], ["C", 0.6667, 0.5, 0.5349], ["C", 0.8333, 0.8333, 0.5349], ["C", 0.6667, 1.0, 0.5349], ["C", 0.8333, 0.3333, 0.5349], ["C", 0.0, 0.6667, 0.5349], ["C", 0.0, 0.1667, 0.5349], ["Si", 0.1667, 0.5, 0.4932], ["Si", 0.3333, 0.8333, 0.4932], ["Si", 0.1667, 1.0, 0.4932], ["Si", 0.3333, 0.3333, 0.4932], ["Si", 0.5, 0.6667, 0.4932], ["Si", 0.5, 0.1667, 0.4932], ["Si", 0.6667, 0.5, 0.4932], ["Si", 0.8333, 0.8333, 0.4932], ["Si", 0.6667, 1.0, 0.4932], ["Si", 0.8333, 0.3333, 0.4932], ["Si", 0.0, 0.6667, 0.4932], ["Si", 0.0, 0.1667, 0.4932], ["C", 0.1667, 0.6667, 0.4793], ["C", 0.3333, 0.0, 0.4793], ["C", 0.1667, 0.1667, 0.4793], ["C", 0.3333, 0.5, 0.4793], ["C", 0.5, 0.8333, 0.4793], ["C", 0.5, 0.3333, 0.4793], ["C", 0.6667, 0.6667, 0.4793], ["C", 0.8333, 0.0, 0.4793], ["C", 0.6667, 0.1667, 0.4793], ["C", 0.8333, 0.5, 0.4793], ["C", 0.0, 0.8333, 0.4793], ["C", 0.0, 0.3333, 0.4793], ["Si", 0.1667, 0.6667, 0.4377], ["Si", 0.3333, 0.0, 0.4377], ["Si", 0.1667, 0.1667, 0.4377], ["Si", 0.3333, 0.5, 0.4377], ["Si", 0.5, 0.8333, 0.4377], ["Si", 0.5, 0.3333, 0.4377], ["Si", 0.6667, 0.6667, 0.4377], ["Si", 0.8333, 0.0, 0.4377], ["Si", 0.6667, 0.1667, 0.4377], ["Si", 0.8333, 0.5, 0.4377], ["Si", 0.0, 0.8333, 0.4377], ["Si", 0.0, 0.3333, 0.4377], ["C", 1.0, 0.5, 0.4239], ["C", 0.1667, 0.8333, 0.4239], ["C", 0.0, 0.0, 0.4239], ["C", 0.1667, 0.3333, 0.4239], ["C", 0.3333, 0.6667, 0.4239], ["C", 0.3333, 0.1667, 0.4239], ["C", 0.5, 0.5, 0.4239], ["C", 0.6667, 0.8333, 0.4239], ["C", 0.5, 1.0, 0.4239], ["C", 0.6667, 0.3333, 0.4239], ["C", 0.8333, 0.6667, 0.4239], ["C", 0.8333, 0.1667, 0.4239], ["Si", 1.0, 0.5, 0.3822], ["Si", 0.1667, 0.8333, 0.3822], ["Si", 0.0, 0.0, 0.3822], ["Si", 0.1667, 0.3333, 0.3822], ["Si", 0.3333, 0.6667, 0.3822], ["Si", 0.3333, 0.1667, 0.3822], ["Si", 0.5, 0.5, 0.3822], ["Si", 0.6667, 0.8333, 0.3822], ["Si", 0.5, 1.0, 0.3822], ["Si", 0.6667, 0.3333, 0.3822], ["Si", 0.8333, 0.6667, 0.3822], ["Si", 0.8333, 0.1667, 0.3822], ["C", 0.1667, 0.6667, 0.3683], ["C", 0.3333, 0.0, 0.3683], ["C", 0.1667, 0.1667, 0.3683], ["C", 0.3333, 0.5, 0.3683], ["C", 0.5, 0.8333, 0.3683], ["C", 0.5, 0.3333, 0.3683], ["C", 0.6667, 0.6667, 0.3683], ["C", 0.8333, 0.0, 0.3683], ["C", 0.6667, 0.1667, 0.3683], ["C", 0.8333, 0.5, 0.3683], ["C", 0.0, 0.8333, 0.3683], ["C", 0.0, 0.3333, 0.3683], ["H", 0.1667, 0.6667, 0.3447], ["H", 0.3333, 0.0, 0.3447], ["H", 0.1667, 0.1667, 0.3447], ["H", 0.3333, 0.5, 0.3447], ["H", 0.5, 0.8333, 0.3447], ["H", 0.5, 0.3333, 0.3447], ["H", 0.6667, 0.6667, 0.3447], ["H", 0.8333, 0.0, 0.3447], ["H", 0.6667, 0.1667, 0.3447], ["H", 0.8333, 0.5, 0.3447], ["H", 0.0, 0.8333, 0.3447], ["H", 0.0, 0.3333, 0.3447], ["Si", 0.9989, 0.4997, 0.9987], ["Si", 0.1676, 0.8325, 0.9993], ["Si", 0.9937, 0.9952, 0.0006], ["Si", 0.1644, 0.3296, 0.9995], ["Si", 0.3344, 0.6641, 0.9999], ["Si", 0.3288, 0.1628, 0.9995], ["Si", 0.4953, 0.4949, 0.9998], ["Si", 0.6653, 0.8366, 0.0011], ["Si", 0.5003, 0.0021, 0.001], ["Si", 0.6655, 0.3334, 0.9982], ["Si", 0.83, 0.6649, 0.9989], ["Si", 0.83, 0.1652, 0.9994], ["C", 0.1666, 0.6653, 0.0128], ["C", 0.3323, 0.9988, 0.0137], ["C", 0.1623, 0.1623, 0.0141], ["C", 0.3307, 0.4968, 0.0141], ["C", 0.4985, 0.8339, 0.014], ["C", 0.4981, 0.33, 0.0129], ["C", 0.6647, 0.6664, 0.0126], ["C", 0.8318, 0.9997, 0.0146], ["C", 0.6655, 0.1685, 0.0138], ["C", 0.8317, 0.5, 0.0126], ["C", 0.9978, 0.8297, 0.0127], ["C", 0.9984, 0.333, 0.0126], ["Si", 0.1667, 0.6661, 0.055], ["Si", 0.3332, 0.9998, 0.0554], ["Si", 0.1657, 0.1658, 0.0555], ["Si", 0.3324, 0.4991, 0.0554], ["Si", 0.4997, 0.8335, 0.0557], ["Si", 0.4996, 0.3322, 0.0549], ["Si", 0.6666, 0.6667, 0.0551], ["Si", 0.8334, 0.0004, 0.0558], ["Si", 0.6664, 0.1674, 0.0553], ["Si", 0.8329, 0.5, 0.0549], ["Si", 0.9995, 0.8323, 0.0551], ["Si", 0.9998, 0.3334, 0.0548], ["C", 0.1667, 0.5, 0.0693], ["C", 0.3333, 0.8333, 0.0693], ["C", 0.1667, 1.0, 0.0693], ["C", 0.3333, 0.3333, 0.0693], ["C", 0.5, 0.6667, 0.0693], ["C", 0.5, 0.1667, 0.0693], ["C", 0.6667, 0.5, 0.0693], ["C", 0.8333, 0.8333, 0.0693], ["C", 0.6667, 1.0, 0.0693], ["C", 0.8333, 0.3333, 0.0693], ["C", 0.0, 0.6667, 0.0693], ["C", 0.0, 0.1667, 0.0693], ["Si", 0.1667, 0.5, 0.111], ["Si", 0.3333, 0.8333, 0.111], ["Si", 0.1667, 1.0, 0.111], ["Si", 0.3333, 0.3333, 0.111], ["Si", 0.5, 0.6667, 0.111], ["Si", 0.5, 0.1667, 0.111], ["Si", 0.6667, 0.5, 0.111], ["Si", 0.8333, 0.8333, 0.111], ["Si", 0.6667, 1.0, 0.111], ["Si", 0.8333, 0.3333, 0.111], ["Si", 0.0, 0.6667, 0.111], ["Si", 0.0, 0.1667, 0.111], ["C", 0.1667, 0.6667, 0.1249], ["C", 0.3333, 0.0, 0.1249], ["C", 0.1667, 0.1667, 0.1249], ["C", 0.3333, 0.5, 0.1249], ["C", 0.5, 0.8333, 0.1249], ["C", 0.5, 0.3333, 0.1249], ["C", 0.6667, 0.6667, 0.1249], ["C", 0.8333, 0.0, 0.1249], ["C", 0.6667, 0.1667, 0.1249], ["C", 0.8333, 0.5, 0.1249], ["C", 0.0, 0.8333, 0.1249], ["C", 0.0, 0.3333, 0.1249], ["Si", 0.1667, 0.6667, 0.1666], ["Si", 0.3333, 0.0, 0.1666], ["Si", 0.1667, 0.1667, 0.1666], ["Si", 0.3333, 0.5, 0.1666], ["Si", 0.5, 0.8333, 0.1666], ["Si", 0.5, 0.3333, 0.1666], ["Si", 0.6667, 0.6667, 0.1666], ["Si", 0.8333, 0.0, 0.1666], ["Si", 0.6667, 0.1667, 0.1666], ["Si", 0.8333, 0.5, 0.1666], ["Si", 0.0, 0.8333, 0.1666], ["Si", 0.0, 0.3333, 0.1666], ["C", 1.0, 0.5, 0.1803], ["C", 0.1667, 0.8333, 0.1803], ["C", 0.0, 0.0, 0.1803], ["C", 0.1667, 0.3333, 0.1803], ["C", 0.3333, 0.6667, 0.1803], ["C", 0.3333, 0.1667, 0.1803], ["C", 0.5, 0.5, 0.1803], ["C", 0.6667, 0.8333, 0.1803], ["C", 0.5, 1.0, 0.1803], ["C", 0.6667, 0.3333, 0.1803], ["C", 0.8333, 0.6667, 0.1803], ["C", 0.8333, 0.1667, 0.1803], ["Si", 1.0, 0.5, 0.2221], ["Si", 0.1667, 0.8333, 0.2221], ["Si", 0.0, 0.0, 0.2221], ["Si", 0.1667, 0.3333, 0.2221], ["Si", 0.3333, 0.6667, 0.2221], ["Si", 0.3333, 0.1667, 0.2221], ["Si", 0.5, 0.5, 0.2221], ["Si", 0.6667, 0.8333, 0.2221], ["Si", 0.5, 1.0, 0.2221], ["Si", 0.6667, 0.3333, 0.2221], ["Si", 0.8333, 0.6667, 0.2221], ["Si", 0.8333, 0.1667, 0.2221], ["C", 0.1667, 0.6667, 0.236], ["C", 0.3333, 0.0, 0.236], ["C", 0.1667, 0.1667, 0.236], ["C", 0.3333, 0.5, 0.236], ["C", 0.5, 0.8333, 0.236], ["C", 0.5, 0.3333, 0.236], ["C", 0.6667, 0.6667, 0.236], ["C", 0.8333, 0.0, 0.236], ["C", 0.6667, 0.1667, 0.236], ["C", 0.8333, 0.5, 0.236], ["C", 0.0, 0.8333, 0.236], ["C", 0.0, 0.3333, 0.236], ["H", 0.1667, 0.6667, 0.2596], ["H", 0.3333, 0.0, 0.2596], ["H", 0.1667, 0.1667, 0.2596], ["H", 0.3333, 0.5, 0.2596], ["H", 0.5, 0.8333, 0.2596], ["H", 0.5, 0.3333, 0.2596], ["H", 0.6667, 0.6667, 0.2596], ["H", 0.8333, 0.0, 0.2596], ["H", 0.6667, 0.1667, 0.2596], ["H", 0.8333, 0.5, 0.2596], ["H", 0.0, 0.8333, 0.2596], ["H", 0.0, 0.3333, 0.2596], ["Sn", 0.8462, 0.1495, 0.8841], ["O", 0.5113, 0.1023, 0.7007], ["O", 0.2874, 0.4986, 0.9111], ["O", 0.5901, 0.9664, 0.8426], ["O", 0.1305, 0.4856, 0.6899], ["Sn", 0.5529, 0.514, 0.8603], ["O", 0.2111, 0.1709, 0.8511], ["Sn", 0.9194, 0.826, 0.8618], ["O", 0.4313, 0.6059, 0.7032], ["O", 0.1279, 0.7033, 0.7977], ["Sn", 0.2879, 0.0336, 0.8557], ["Al", 0.9384, 0.5616, 0.7986], ["O", 0.1623, 0.4399, 0.8082], ["O", 0.2501, 0.7128, 0.9125], ["O", 0.3148, 0.1597, 0.6414], ["O", 0.669, 0.8563, 0.9644], ["Al", 0.1228, 0.1275, 0.6638], ["O", 0.1431, 0.2971, 0.6432], ["O", 0.8822, 0.7767, 0.904], ["O", 0.0548, 0.1662, 0.8003], ["O", 0.292, 0.6347, 0.7522], ["O", 0.4881, 0.4903, 0.9642], ["O", 0.6335, 0.9094, 0.7026], ["O", 0.705, 0.1778, 0.9131], ["O", 0.7943, 0.9979, 0.9154], ["O", 0.6, 0.3976, 0.698], ["O", 0.5165, 0.5203, 0.6411], ["Sn", 0.8419, 0.016, 0.7206], ["Sn", 0.2658, 0.3216, 0.8171], ["Al", 0.4101, 0.5646, 0.9429], ["O", 0.5963, 0.5443, 0.7524], ["O", 0.134, 0.1368, 0.9121], ["O", 0.507, 0.0065, 0.9639], ["Al", 0.8546, 0.4729, 0.8673], ["O", 0.7727, 0.5996, 0.8565], ["O", 0.2459, 0.6323, 0.8626], ["Al", 0.1881, 0.6114, 0.8251], ["O", 0.1332, 0.0398, 0.7513], ["O", 0.6647, 0.65, 0.6892], ["Sn", 0.4344, 0.7295, 0.8916], ["O", 0.8113, 0.1519, 0.9644], ["Al", 0.6575, 0.2775, 0.7095], ["O", 0.6255, 0.2684, 0.7485], ["Sn", 0.1659, 0.6724, 0.6688], ["O", 0.5147, 0.9115, 0.9148], ["Al", 0.6389, 0.1452, 0.8338], ["O", 0.3511, 0.6644, 0.9641], ["O", 0.505, 0.1619, 0.8579], ["Sn", 0.7615, 0.7159, 0.7725], ["Sn", 0.5486, 0.2256, 0.9012], ["O", 0.6739, 0.345, 0.9615], ["Sn", 0.7869, 0.8199, 0.9351], ["O", 0.5122, 0.9505, 0.7562], ["Sn", 0.2446, 0.4871, 0.7238], ["O", 0.899, 0.8766, 0.7096], ["O", 0.1194, 0.3075, 0.7481], ["Sn", 0.1301, 0.901, 0.7854], ["O", 0.8208, 0.3187, 0.6946], ["O", 0.9533, 0.8621, 0.815], ["O", 0.3478, 0.2849, 0.7789], ["O", 0.9695, 0.5225, 0.8997], ["Al", 0.6722, 0.0313, 0.9405], ["O", 0.3528, 0.0476, 0.9059], ["O", 0.017, 0.5011, 0.6414], ["O", 0.1686, 0.3129, 0.9637], ["Sn", 0.5469, 0.7332, 0.6704], ["Al", 0.1397, 0.5347, 0.8956], ["O", 0.9121, 0.4239, 0.7751], ["Al", 0.6566, 0.1327, 0.7687], ["O", 0.6723, 0.7834, 0.8073], ["O", 0.8509, 0.6677, 0.6392], ["O", 0.5979, 0.2034, 0.8005], ["O", 0.9879, 0.9916, 0.9635], ["O", 0.1148, 0.8534, 0.866], ["Sn", 0.233, 0.3051, 0.8877], ["O", 0.3056, 0.1477, 0.9638], ["O", 0.3435, 0.6752, 0.6437], ["Sn", 0.9845, 0.2947, 0.7804], ["O", 0.5517, 0.7078, 0.8589], ["Al", 0.2342, 0.2265, 0.7475], ["O", 0.9754, 0.5329, 0.8361], ["O", 0.6755, 0.8474, 0.6395], ["O", 0.2917, 0.0122, 0.8123], ["O", 0.0035, 0.1627, 0.691], ["Sn", 0.8568, 0.9905, 0.809], ["Al", 0.4907, 0.9386, 0.7161], ["Sn", 0.3319, 0.8924, 0.9357], ["O", 0.8753, 0.0007, 0.8553], ["O", 0.3726, 0.7424, 0.8079], ["O", 0.191, 0.8389, 0.6413], ["O", 0.7138, 0.4293, 0.8999], ["Al", 0.3274, 0.7874, 0.7711], ["O", 0.8141, 0.1561, 0.7464], ["Al", 0.1512, 0.1487, 0.9498], ["O", 0.958, 0.7512, 0.7597], ["Sn", 0.3587, 0.0234, 0.6669], ["O", 0.0359, 0.6974, 0.6962], ["O", 0.7846, 0.2707, 0.8576], ["Sn", 0.0752, 0.8679, 0.7197], ["Sn", 0.6887, 0.5168, 0.6612], ["O", 0.0479, 0.3255, 0.8847], ["O", 0.9949, 0.5052, 0.9624], ["O", 0.5009, 0.4146, 0.8209], ["Sn", 0.8403, 0.4959, 0.9372], ["O", 0.4979, 0.0109, 0.6403], ["O", 0.3318, 0.4472, 0.8542], ["Sn", 0.574, 0.3665, 0.7822], ["O", 0.6677, 0.3435, 0.6403], ["O", 0.1991, 0.039, 0.6896], ["Al", 0.5358, 0.7993, 0.8264], ["O", 0.8233, 0.9246, 0.7642], ["O", 0.8226, 0.6639, 0.9605], ["Al", 0.5317, 0.5084, 0.7142], ["O", 0.5618, 0.6758, 0.9181], ["O", 0.451, 0.3532, 0.8917], ["O", 0.2393, 0.8716, 0.7513], ["O", 0.7831, 0.1321, 0.8024], ["O", 0.8306, 0.1709, 0.6398], ["O", 0.7648, 0.5495, 0.795], ["O", 0.0064, 0.9966, 0.6398], ["Sn", 0.962, 0.3098, 0.6686], ["O", 0.3418, 0.8381, 0.6912], ["O", 0.1717, 0.8356, 0.9631], ["O", 0.3449, 0.3581, 0.7213]]}, "definitions": "The barrier for holes is the channel's valence edge less the insulator's, and that for electrons is the insulator's conduction edge less the channel's. By our own rule, the glass's valence edge passes over one filled level for every 20 anions, which in oxides usually puts it 0.2 to 0.7 eV under the highest, and with nitrogen can put it further. Its conduction edge passes over up to as many empty levels that are spread over fewer than ten atoms.", "run_times": ["r²SCAN and HSE06 on the channel's crystal (8 atoms): 8 s on 16 vCPUs (Intel Xeon).", "melt, quench and vibrations of the glass with PET-MAD, 6 runs (112 atoms): 1,920 to 2,768 s each on 4 vCPUs (AMD EPYC).", "r²SCAN relaxation of the glass in the DFT code, 6 runs (112 atoms): 139 to 294 s each on 16 vCPUs (AMD EPYC, Intel Xeon).", "levels of the glass in the DFT code, once with HSE06 and twice with dielectric-dependent PBE0, 6 runs (112 atoms): 239 to 422 s each on 16 vCPUs (AMD EPYC, Intel Xeon).", "melt and quench of the insulator on the channel with PET-MAD, 10 runs (292 atoms): 765 to 1,965 s each on 16 vCPUs (AMD EPYC, Intel Xeon).", "r²SCAN relaxation of the stack in the DFT code, 10 runs (388 atoms): 215 to 1,196 s each on 16 vCPUs (AMD EPYC, Intel Xeon)."]}